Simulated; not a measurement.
{"formula": "Y4S3", "space_group": "R-3m", "property": "band gap", "method": {"name": "HSE06, without phonons or spin–orbit coupling", "program": "dft", "known_error": "In our tests HSE06 closed several narrow gaps, of up to 0.3 eV, and an optical one of 0.75 eV. A zero can also be false where the real crystal has a lower symmetry."}, "notes": ["The calculation keeps the crystal's symmetry, so it could miss a gap that needs orbitals or charges to order, or atoms to pair."], "caution": "The crystal's structure or ground state is in some doubt; see the notes after the results.", "structure": {"cell": {"a": 3.835, "c": 37.969}, "sites": [["Y", "6c", 0, 0, 0.128], ["Y", "6c", 0, 0, 0.378], ["S", "3a", 0, 0, 0], ["S", "6c", 0, 0, 0.2479]], "relaxed_in": "r²SCAN+rVV10", "starting_structure": "a calculated one from the Alexandria database"}, "values": {"band_gap_eV": 0.0}, "ground_state": {"method": "r²SCAN+rVV10", "program": "dft", "energy_above_hull_meV_per_atom": 19, "band_gap_eV": 0.0, "magnetic_order": "none"}, "notes_on_the_results": {"notes": ["The remaining notes are on the crystal's structure and ground state.", "Another structure of this formula, one built by analogy with a form of Dy₂Y₂S₃, in space group C2/m, lies 17 meV per atom below the crystal."]}, "run_times": {"this_property": ["HSE06 single point with band energies (7 atoms, 98 k-points, bands at 8 k-points): 24 s on 16 vCPUs (AMD EPYC)."]}}